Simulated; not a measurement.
{"material": "amorphous Zr₀.₈Ba₀.₂O₁.₈ on GaN", "family": "amorphous insulators on GaN and silicon carbide", "design": {"channel": "GaN", "host": "Zr", "guest": "Ba", "share": 0.2, "nitrogen": 0}, "what": "one cell of amorphous Zr₀.₈Ba₀.₂O₁.₈", "formula": "Ba7Zr28O63", "method": "Quenched from the melt with the learned potential PET-MAD, which also gave the vibrations, and relaxed with its cell in r²SCAN (our DFT code). The gap with vibrations is from one snapshot, so its difference from the gap at rest is noisy. A gap is at Γ. It passes over one filled level for every 20 anions, and up to as many empty ones that are spread over fewer than ten atoms. The optical permittivity is from r²SCAN in VASP.", "check_against_measurements": {"summary": "Barriers for holes were compared with 18 photoemission values from three groups, mostly of simple oxides on GaN. A change of insulator within one group's values was 0.63 eV off, against 1.03 eV for predicting no change, but among the metal oxides alone it was hardly better than predicting no change. Barriers for electrons failed the same check (1.6 eV off, no better than no change), and oxynitrides, the interface's own dipole and the other properties are unchecked.", "properties": {"barrier for holes": {"bar": "missed, with an error in a change of 0.63 eV, where 0.5 was allowed and predicting no change gives 1.03", "least_change_taken_as_resolved": "0.65 eV"}}, "failed": {"barrier for electrons": "an error in a change of 1.63 eV, against a bar of 0.50 and 1.60 for predicting no change"}}, "known_limit": "Against 12 measured cases on GaN and SiC, ten of this method's conduction edges were within about 0.8 eV, as often high as low. MgO's was about 3 eV too low, and that of an oxide of Al and Ti 1.5 eV too high. So a change in the barrier for electrons between insulators was no better than predicting none.", "caveats": ["By our own rule, a cell is partly crystallised if its cations' strongest Bragg peak is over half a perfect crystal's. Glassy ones have 0.15 to 0.4 of it, and some lie between.", "The hybrid's gaps of these glasses can miss those of real films by about 2 eV either way. Silica's is 9.9 eV against a measured 8.9 (Afanas'ev and Stesmans, 2000), and MgO's barriers on GaN are 2.3 eV for holes and 0.1 for electrons, against a measured 1.2 and 2.8 (Supardan and colleagues, 2019)."], "quench_ps": 13.8, "partly_crystallised": false, "density_g_cm3": 5.031, "optical_permittivity_zz": 4.082, "gap_ev": {"r2scan": 4.348, "hse06": 5.41, "dielectric_dependent_pbe0": 6.127, "dielectric_dependent_pbe0_with_vibrations": 5.829}, "cations": {"Ba": {"anions_around": 6.571, "median_bond_angstrom": 2.763}, "Zr": {"anions_around": 5.964, "median_bond_angstrom": 2.095}}, "largest_force_left_ev_angstrom": 0.034, "structure_from_learned_potential": {"lattice_angstrom": [[11.468, 0.0, 0.0], [0.0, 11.468, 0.0], [0.0, 0.0, 11.468]], "sites_fractional": [["O", 0.3032, 0.1391, 0.2569], ["O", 0.4092, 0.9156, 0.2658], ["O", 0.7342, 0.2702, 0.7904], ["O", 0.5035, 0.9015, 0.0523], ["Ba", 0.7316, 0.1331, 0.5959], ["Zr", 0.6447, 0.2279, 0.0343], ["O", 0.2183, 0.9581, 0.1512], ["Zr", 0.686, 0.4997, 0.553], ["Zr", 0.922, 0.1628, 0.1459], ["O", 0.3903, 0.6467, 0.8358], ["O", 0.3007, 0.5179, 0.5906], ["Zr", 0.4173, 0.3932, 0.576], ["O", 0.6042, 0.34, 0.6021], ["O", 0.0551, 0.211, 0.2596], ["O", 0.6397, 0.363, 0.1649], ["Ba", 0.5276, 0.2541, 0.3234], ["O", 0.34, 0.9971, 0.4786], ["O", 0.9276, 0.4605, 0.2307], ["Zr", 0.4971, 0.923, 0.4376], ["Zr", 0.7276, 0.7102, 0.3633], ["O", 0.8797, 0.6199, 0.8154], ["O", 0.5677, 0.6805, 0.016], ["Zr", 0.542, 0.772, 0.174], ["O", 0.6948, 0.6829, 0.5424], ["Zr", 0.7558, 0.995, 0.2756], ["Zr", 0.5898, 0.369, 0.7912], ["Zr", 0.4661, 0.7843, 0.9104], ["O", 0.7659, 0.5152, 0.3861], ["Ba", 0.7989, 0.9171, 0.9781], ["O", 0.873, 0.0636, 0.7757], ["O", 0.45, 0.7857, 0.5603], ["O", 0.2097, 0.2795, 0.6592], ["O", 0.0899, 0.3966, 0.4373], ["Ba", 0.3417, 0.6436, 0.4173], ["Zr", 0.2266, 0.9898, 0.3335], ["Zr", 0.1432, 0.7915, 0.9068], ["Zr", 0.0556, 0.3503, 0.6188], ["O", 0.3783, 0.6819, 0.1757], ["Zr", 0.7579, 0.4896, 0.1832], ["O", 0.0026, 0.3086, 0.7945], ["O", 0.5047, 0.1633, 0.1272], ["Zr", 0.0021, 0.9714, 0.7056], ["Zr", 0.2125, 0.2866, 0.3314], ["Zr", 0.7118, 0.604, 0.892], ["Zr", 0.9746, 0.8237, 0.4478], ["O", 0.8362, 0.1471, 0.3423], ["O", 0.9065, 0.69, 0.3358], ["O", 0.807, 0.8714, 0.4054], ["O", 0.046, 0.6523, 0.4947], ["O", 0.4313, 0.1454, 0.6898], ["O", 0.5222, 0.5008, 0.4787], ["O", 0.826, 0.2873, 0.0275], ["O", 0.8945, 0.4928, 0.5752], ["O", 0.6059, 0.0437, 0.366], ["O", 0.4181, 0.4121, 0.7513], ["Zr", 0.2368, 0.7827, 0.1583], ["Ba", 0.421, 0.4801, 0.0587], ["O", 0.1662, 0.1387, 0.451], ["O", 0.8066, 0.5785, 0.0411], ["Zr", 0.2716, 0.5348, 0.7703], ["O", 0.9738, 0.8069, 0.6332], ["O", 0.6494, 0.6227, 0.2263], ["O", 0.7333, 0.1125, 0.137], ["O", 0.1098, 0.7081, 0.0556], ["O", 0.0955, 0.4967, 0.7084], ["O", 0.9367, 0.0006, 0.543], ["O", 0.0543, 0.9598, 0.3673], ["O", 0.9103, 0.9943, 0.1725], ["O", 0.0151, 0.8954, 0.8687], ["O", 0.1633, 0.0396, 0.6962], ["O", 0.7047, 0.8463, 0.1918], ["O", 0.5577, 0.7757, 0.3588], ["O", 0.3497, 0.2699, 0.4698], ["O", 0.0002, 0.1474, 0.9904], ["O", 0.148, 0.687, 0.7748], ["O", 0.2982, 0.8257, 0.9745], ["Zr", 0.4902, 0.0778, 0.8438], ["Zr", 0.9871, 0.6289, 0.6755], ["O", 0.2321, 0.4521, 0.9175], ["O", 0.6213, 0.9382, 0.5759], ["O", 0.3058, 0.3977, 0.2506], ["O", 0.6624, 0.5303, 0.7267], ["Zr", 0.883, 0.2159, 0.8667], ["O", 0.4865, 0.906, 0.7839], ["Zr", 0.3908, 0.0341, 0.1205], ["Zr", 0.5896, 0.7942, 0.654], ["Zr", 0.2817, 0.1278, 0.5954], ["Ba", 0.0123, 0.5018, 0.995], ["O", 0.6507, 0.0789, 0.9152], ["O", 0.6278, 0.4547, 0.9387], ["O", 0.5114, 0.255, 0.9081], ["O", 0.9412, 0.2323, 0.5599], ["Ba", 0.2005, 0.2241, 0.891], ["O", 0.6488, 0.7577, 0.8237], ["O", 0.2013, 0.8002, 0.3263], ["Zr", 0.9863, 0.1269, 0.4263], ["Zr", 0.9552, 0.5232, 0.4], ["O", 0.354, 0.0697, 0.9502]]}, "structure_after_r2scan": {"lattice_angstrom": [[10.946, -0.001, 0.018], [-0.001, 11.935, -0.159], [0.018, -0.159, 11.432]], "sites_fractional": [["O", 0.2895, 0.1307, 0.2549], ["O", 0.4081, 0.9176, 0.2706], ["O", 0.7307, 0.2698, 0.8384], ["O", 0.4771, 0.8984, 0.0502], ["Ba", 0.715, 0.1217, 0.6358], ["Zr", 0.6456, 0.2178, 0.0287], ["O", 0.2087, 0.9488, 0.152], ["Zr", 0.6976, 0.4934, 0.5625], ["Zr", 0.9235, 0.1616, 0.1513], ["O", 0.4388, 0.669, 0.7757], ["O", 0.3123, 0.5183, 0.582], ["Zr", 0.42, 0.3887, 0.5688], ["O", 0.6122, 0.3406, 0.6152], ["O", 0.0443, 0.2118, 0.2755], ["O", 0.6336, 0.365, 0.1589], ["Ba", 0.5778, 0.231, 0.3286], ["O", 0.3346, 0.9978, 0.4788], ["O", 0.9312, 0.4527, 0.2278], ["Zr", 0.4974, 0.9174, 0.4452], ["Zr", 0.7258, 0.6947, 0.3751], ["O", 0.9486, 0.6561, 0.8284], ["O", 0.5526, 0.6889, 0.0136], ["Zr", 0.5341, 0.7825, 0.1763], ["O", 0.6846, 0.669, 0.5511], ["Zr", 0.7713, 0.978, 0.2754], ["Zr", 0.5864, 0.3692, 0.802], ["Zr", 0.4424, 0.7864, 0.91], ["O", 0.7672, 0.5071, 0.3875], ["Ba", 0.7897, 0.921, 0.9655], ["O", 0.8893, 0.0741, 0.7949], ["O", 0.4343, 0.7871, 0.5514], ["O", 0.2192, 0.286, 0.6487], ["O", 0.0961, 0.3915, 0.4411], ["Ba", 0.3306, 0.6467, 0.418], ["Zr", 0.2166, 0.9914, 0.3345], ["Zr", 0.0895, 0.753, 0.897], ["Zr", 0.0556, 0.3603, 0.6247], ["O", 0.3635, 0.6895, 0.1842], ["Zr", 0.7552, 0.4865, 0.1819], ["O", 0.0171, 0.3267, 0.8035], ["O", 0.499, 0.1621, 0.128], ["Zr", 0.0066, 0.9717, 0.7], ["Zr", 0.2088, 0.2818, 0.3256], ["Zr", 0.6915, 0.6081, 0.9012], ["Zr", 0.0015, 0.801, 0.4203], ["O", 0.8287, 0.1411, 0.3387], ["O", 0.9111, 0.6691, 0.331], ["O", 0.8178, 0.8499, 0.3892], ["O", 0.074, 0.6382, 0.4788], ["O", 0.439, 0.1393, 0.6856], ["O", 0.5327, 0.4871, 0.4759], ["O", 0.831, 0.2809, 0.0425], ["O", 0.9058, 0.5016, 0.5758], ["O", 0.6186, 0.0266, 0.3754], ["O", 0.4123, 0.4114, 0.7489], ["Zr", 0.2149, 0.7817, 0.1491], ["Ba", 0.4195, 0.4894, 0.0925], ["O", 0.1609, 0.1405, 0.4511], ["O", 0.8046, 0.5578, 0.0297], ["Zr", 0.293, 0.5577, 0.7593], ["O", 0.9958, 0.8122, 0.6025], ["O", 0.651, 0.625, 0.2237], ["O", 0.7306, 0.1107, 0.1367], ["O", 0.0745, 0.7049, 0.0696], ["O", 0.1132, 0.5048, 0.7024], ["O", 0.9102, 0.0269, 0.5655], ["O", 0.0382, 0.9683, 0.3815], ["O", 0.9182, 0.9953, 0.1623], ["O", 0.0108, 0.8907, 0.8574], ["O", 0.164, 0.0518, 0.6908], ["O", 0.6957, 0.8613, 0.1682], ["O", 0.5626, 0.7765, 0.3569], ["O", 0.3629, 0.27, 0.4512], ["O", 0.0295, 0.1762, 0.0029], ["O", 0.1738, 0.7029, 0.7458], ["O", 0.2681, 0.7835, 0.9641], ["Zr", 0.4738, 0.0704, 0.8427], ["Zr", 0.0156, 0.6394, 0.6604], ["O", 0.2509, 0.5039, 0.9182], ["O", 0.619, 0.921, 0.5892], ["O", 0.2524, 0.3888, 0.2116], ["O", 0.6918, 0.5185, 0.7421], ["Zr", 0.9075, 0.2227, 0.8797], ["O", 0.4755, 0.9033, 0.7908], ["Zr", 0.38, 0.0374, 0.1212], ["Zr", 0.5709, 0.782, 0.6642], ["Zr", 0.2815, 0.1322, 0.5887], ["Ba", 0.0314, 0.4859, 0.0194], ["O", 0.6387, 0.0731, 0.9086], ["O", 0.5869, 0.4757, 0.9378], ["O", 0.497, 0.2526, 0.9067], ["O", 0.9252, 0.2532, 0.566], ["Ba", 0.2427, 0.2685, 0.8868], ["O", 0.6683, 0.7594, 0.8234], ["O", 0.171, 0.8014, 0.3271], ["Zr", 0.9723, 0.1337, 0.4441], ["Zr", 0.9653, 0.5123, 0.3957], ["O", 0.335, 0.0728, 0.9534]]}, "run_times": ["r²SCAN and HSE06 on the channel's crystal in our DFT code (4 atoms): 11 s on 16 vCPUs (Intel Xeon).", "melt, quench and vibrations of the glass with PET-MAD, 6 runs (98 atoms): 1,676 to 2,927 s each on 4 vCPUs (AMD EPYC).", "r²SCAN relaxation of the glass in our DFT code, 6 runs (98 atoms): 143 to 767 s each on 16 vCPUs (AMD EPYC, Intel Xeon).", "levels of the glass in our DFT code, once with HSE06 and twice with dielectric-dependent PBE0, 6 runs (98 atoms): 213 to 556 s each on 16 vCPUs (AMD EPYC, Intel Xeon).", "melt and quench of the insulator on the channel with PET-MAD, 10 runs (275 atoms): 570 to 2,862 s each on 16 vCPUs (AMD EPYC, Intel Xeon).", "r²SCAN relaxation of the stack in our DFT code, 10 runs (365 atoms): 287 to 977 s each on 16 vCPUs (AMD EPYC, Intel Xeon)."]}